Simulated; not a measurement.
{"material": "P6₃/mmc Hf(0001) on Pm-3n V₃Ge(110)", "family": "joints between two conductors", "design": {"substrate": "V3Ge", "film": "Hf", "fit": 1}, "method": "One abrupt interface between two stoichiometric slabs in vacuum, at 0 K, with the film strained to the substrate. Indices are on the axes of each space group's standard setting. Each crystal was relaxed beforehand in r²SCAN+rVV10 in VASP. The learned potential PET-MAD ranked its faces and endings, and with D3 chose the arrangement, and but for magnetic metals and some other magnets set the film's thinning and inner displacements and each slab's far face, which DFT holds as they are. r²SCAN+rVV10 in our DFT code (PAW, 480 eV, dipole correction) relaxed up to 6 Å on each side of the interface, and the same atoms of each slab alone, for up to three pairs of endings. The values are those of the pair with the highest work of separation less the cost of its two cuts, which is the potential's less what the bare slabs gain in DFT.", "check_against_measurements": {"summary": "The works were compared with published values for 30 pairs. The 6 pairs of solid elements, whose values rest on estimated surface energies, were 0.27 J/m² off (root mean square), but the 24 of a metal on a carbide, nitride or boride, mostly measured as liquid drops and then raised by 28% (the median by which the solid metals' calculated surface energies exceed their liquids' measured surface tensions), were 1.3 J/m² too high on average, and their differences hardly beat predicting none (1.15 against 1.26 J/m²). The work functions of 41 faces, nearly all of elements, were 0.31 eV off, and 0.11 eV too low on average. Works between other compounds, and the distance, are unchecked. About a fifth of the library was added after this comparison: most of its magnets, ordered alloys and semimetals, every crystal of over 24 atoms, and those with Pr, Nd or a noble gas.", "properties": {"work of separation": {"bar": "missed, with an error in a change of 1.18 J/m², against a bar of 0.45 and 1.44 for predicting no change", "least_change_taken_as_resolved": "1.45 J/m²"}, "contact potential": {"bar": "missed, with an error in a change of 0.41 eV, against a bar of 0.30 and 0.82 for predicting no change", "least_change_taken_as_resolved": "0.45 eV"}}}, "warnings": ["V₃Ge is taken to have no magnetic order, and so has no spin here, whether or not r²SCAN would give it a moment.", "Nothing tests how far the two crystals would react in time, or whether this interface could be grown. Other faces, endings or oxygen contents can give very different values."], "substrate": {"formula": "V3Ge", "space_group": "Pm-3n", "lattice_lengths_A": [4.73, 4.73, 4.73], "face": "(110)", "cells_in_the_ending": 1, "outer_planes_before_relaxing": "V₂, V₂ at 0.8 Å, V₂ at 1.7 Å, Ge₂ at 2.5 Å", "on_the_relaxed_bare_face": "each element's outermost atom lies at a depth of 0.0 Å for V and 2.4 Å for Ge", "bare_work_function_eV": 3.84}, "film": {"formula": "Hf", "space_group": "P6_3/mmc", "lattice_lengths_A": [3.183, 3.183, 5.022], "face": "(0001)", "cells_in_the_ending": 1, "outer_planes_before_relaxing": "Hf, Hf at 2.5 Å", "note": "The lattice lengths are the unstrained crystal's, and the bare levels the strained film's.", "bare_work_function_eV": 4.64}, "fit": "11 cells of Hf(0001) on 3 of V₃Ge(110), with [5-4-10] along [1-11], in 94.9 Å² and 151 atoms; the film is strained by +2.4% and −4.0% in the plane and −0.1% along its normal", "values": {"work_of_separation_J_per_m2": 4.34, "shortest_distance_across_A": 2.5, "contact_potential_eV": 0.8}, "standard_errors": {}, "definitions": {"work_of_separation_J_per_m2": "The energy to part the interface into two relaxed slabs, with the film still strained.", "shortest_distance_across_A": "The shortest distance between an atom of the substrate and one of the film.", "contact_potential_eV": "The film's work function less the substrate's, on the bare faces that join."}, "search": ["the learned potential PET-MAD, with D3's dispersion, relaxed 32 placings of 3 pairs of endings, and has a work of separation of 4.72 J/m² for this one", "V₃Ge ends, before relaxing and in one cell of its face, in V₂, V₂ at 0.8 Å, V₂ at 1.7 Å, Ge₂ at 2.5 Å", "Hf ends, before relaxing and in one cell of its face, in Hf, Hf at 2.5 Å"], "other_endings": ["in the same DFT with V₃Ge ending in Ge, V₂ at 0.8 Å, V₂ at 1.7 Å, V₂ at 2.5 Å (the cut goes through a plane of Ge₂, and leaves it partly filled, with Ge), which ranks 0.36 J/m² behind: contact potential −0.07 eV and work of separation 3.98 J/m², with a bare work function of 4.71 eV for V₃Ge and Hf–Ge nearest across (its joined cell's furthest atom, of Hf, moved 0.93 Å)", "in the same DFT with V₃Ge ending in Ge₂, V₂ at 0.8 Å, V₂ at 1.7 Å, V₂ at 2.5 Å, which ranks 0.58 J/m² behind: contact potential −0.31 eV and work of separation 3.77 J/m², with a bare work function of 4.95 eV for V₃Ge and Hf–Ge nearest across (its joined cell's furthest atom, of Hf, moved 0.42 Å)"], "bonding": "shortest distance across 2.50 Å (Hf–V, the film's atom first); contacts within 1.17 times their covalent radii and 0.7 Å of both atoms' shortest: Hf–V 37.9 per nm² at 2.50–3.40 Å", "structure": {"cell_A": [[4.73, 6.689, 0.0], [-9.46, 6.689, 0.0], [0.0, 0.0, 38.4]], "symbols": "Ge Ge V V V V V V Ge Ge V V V V V V Ge Ge V V V V V V Ge Ge V V V V V V Ge Ge V V V V V V Ge Ge V V V V V V Ge Ge V V V V V V Ge Ge V V V V V V Ge Ge V V V V V V Ge Ge V V V V V V Ge Ge V V V V V V Ge Ge V V V V V V Hf Hf Hf Hf Hf Hf Hf Hf Hf Hf Hf Hf Hf Hf Hf Hf Hf Hf Hf Hf Hf Hf Hf Hf Hf Hf Hf Hf Hf Hf Hf Hf Hf Hf Hf Hf Hf Hf Hf Hf Hf Hf Hf Hf Hf Hf Hf Hf Hf Hf Hf Hf Hf Hf Hf", "substrate_atoms": 96, "positions_from_the_learned_potential_A": [[-4.73, 6.64, 7.13], [-2.37, 10.07, 7.13], [-7.09, 5.94, 7.81], [-4.73, 10.78, 7.8], [-3.55, 8.36, 8.68], [-1.18, 8.36, 8.68], [-2.36, 10.95, 9.51], [-4.73, 12.46, 9.51], [-4.73, 10.02, 10.34], [-2.36, 6.7, 10.34], [-2.36, 9.19, 11.15], [-4.73, 7.53, 11.15], [-3.55, 11.7, 11.99], [-5.91, 5.02, 11.99], [-2.36, 7.53, 12.82], [-4.73, 9.2, 12.82], [-4.73, 6.69, 13.66], [-2.36, 10.03, 13.66], [-7.1, 5.85, 14.48], [-4.73, 10.88, 14.44], [-3.53, 8.34, 15.3], [-1.18, 8.36, 15.32], [-2.37, 10.87, 16.15], [-4.71, 12.58, 16.17], [-4.77, 10.02, 16.85], [-2.35, 6.6, 16.92], [-2.38, 9.08, 17.78], [-4.75, 7.51, 17.87], [-3.61, 11.66, 18.49], [-5.96, 5.06, 18.75], [-2.3, 7.3, 19.32], [-4.42, 9.24, 19.23], [-4.73, 13.33, 7.13], [2.36, 3.38, 7.13], [2.37, 5.94, 7.81], [-0.0, 4.09, 7.8], [-8.28, 8.36, 8.68], [-5.91, 8.36, 8.68], [2.37, 4.26, 9.51], [0.0, 5.77, 9.51], [-0.0, 3.33, 10.34], [-7.09, 6.7, 10.34], [-7.09, 9.19, 11.15], [0.0, 0.84, 11.15], [1.18, 5.01, 11.99], [-5.91, 11.7, 11.99], [-7.09, 7.53, 12.82], [-0.0, 2.51, 12.82], [0.0, 0.0, 13.66], [2.36, 3.34, 13.66], [2.37, 5.85, 14.45], [0.0, 4.19, 14.49], [1.18, 1.68, 15.32], [-5.93, 8.34, 15.29], [2.35, 4.16, 16.17], [0.02, 5.87, 16.16], [0.01, 3.35, 16.96], [-7.1, 6.7, 16.94], [-7.11, 9.22, 17.99], [0.02, 0.84, 17.99], [1.26, 5.1, 18.52], [-5.9, 11.71, 18.55], [-7.07, 7.42, 19.38], [0.05, 2.7, 19.42], [0.0, 6.64, 7.13], [-2.37, 3.38, 7.13], [-2.36, 5.94, 7.81], [-4.73, 4.09, 7.8], [1.18, 8.36, 8.68], [-1.18, 1.67, 8.68], [-2.36, 4.26, 9.51], [-4.73, 5.77, 9.51], [-0.0, 10.02, 10.34], [2.36, 6.7, 10.34], [-2.36, 2.5, 11.15], [0.0, 7.53, 11.15], [-3.55, 5.01, 11.99], [-1.18, 5.02, 11.99], [2.36, 7.53, 12.82], [-0.0, 9.2, 12.82], [-0.0, 6.69, 13.66], [-2.36, 3.34, 13.66], [-2.36, 5.85, 14.46], [-4.73, 4.19, 14.47], [1.17, 8.38, 15.3], [-1.16, 1.7, 15.3], [-2.35, 4.13, 16.17], [-4.74, 5.88, 16.16], [-4.73, 3.41, 16.93], [2.41, 6.71, 16.86], [-2.36, 2.53, 17.9], [0.02, 7.62, 17.84], [-3.55, 5.01, 18.79], [-1.11, 5.01, 18.76], [2.13, 7.51, 19.25], [-0.26, 9.38, 19.34], [-1.84, 2.77, 31.27], [-0.04, 2.93, 28.85], [-1.8, 2.77, 26.29], [-0.14, 2.99, 23.78], [-2.08, 2.88, 21.05], [-2.27, 5.81, 31.27], [-0.47, 5.97, 28.85], [-2.23, 5.81, 26.29], [-0.42, 5.98, 23.83], [-2.18, 5.78, 21.42], [0.31, 7.64, 31.27], [2.11, 7.8, 28.85], [0.35, 7.64, 26.29], [2.13, 7.78, 23.72], [0.2, 7.57, 21.22], [-5.28, 7.03, 31.27], [-3.48, 7.19, 28.85], [-5.24, 7.03, 26.29], [-3.48, 7.2, 23.8], [-4.96, 7.09, 20.99], [-2.7, 8.85, 31.27], [-0.9, 9.01, 28.85], [-2.66, 8.85, 26.29], [-0.88, 9.01, 23.84], [-2.55, 9.05, 21.26], [-4.85, 3.99, 31.27], [-3.05, 4.15, 28.85], [-4.81, 3.99, 26.29], [-3.04, 4.13, 23.83], [-4.8, 4.14, 21.42], [-8.29, 8.25, 31.27], [-6.49, 8.41, 28.85], [-8.25, 8.25, 26.29], [-6.38, 8.41, 23.81], [-8.26, 8.3, 21.62], [-5.71, 10.07, 31.27], [-3.91, 10.23, 28.85], [-5.67, 10.07, 26.29], [-3.9, 10.25, 23.76], [-5.88, 10.11, 21.06], [-3.13, 11.9, 31.27], [-6.06, 5.37, 28.85], [-3.09, 11.89, 26.29], [-6.08, 5.42, 23.79], [-3.07, 12.01, 21.19], [0.74, 4.6, 31.27], [2.54, 4.76, 28.85], [0.78, 4.6, 26.29], [2.54, 4.73, 23.72], [0.82, 4.69, 21.21], [3.32, 6.42, 31.27], [-9.07, 6.58, 28.85], [3.36, 6.42, 26.29], [-9.09, 6.55, 23.8], [3.58, 6.5, 21.08]], "relaxed_positions_A": [[-4.73, 6.64, 7.13], [-2.37, 10.07, 7.13], [-7.09, 5.94, 7.81], [-4.73, 10.78, 7.8], [-3.55, 8.36, 8.68], [-1.18, 8.36, 8.68], [-2.36, 10.95, 9.51], [-4.73, 12.46, 9.51], [-4.73, 10.02, 10.34], [-2.36, 6.7, 10.34], [-2.36, 9.19, 11.15], [-4.73, 7.53, 11.15], [-3.55, 11.7, 11.99], [-5.91, 5.02, 11.99], [-2.36, 7.53, 12.82], [-4.73, 9.2, 12.82], [-4.73, 6.69, 13.66], [-2.36, 10.03, 13.66], [-7.1, 5.83, 14.5], [-4.73, 10.89, 14.46], [-3.54, 8.35, 15.29], [-1.18, 8.36, 15.32], [-2.38, 10.84, 16.15], [-4.72, 12.56, 16.18], [-4.77, 10.02, 16.84], [-2.36, 6.62, 16.92], [-2.38, 9.09, 17.85], [-4.75, 7.5, 17.91], [-3.63, 11.6, 18.57], [-6.0, 5.0, 18.77], [-2.4, 7.26, 19.37], [-4.57, 9.18, 19.22], [-4.73, 13.33, 7.13], [2.36, 3.38, 7.13], [2.37, 5.94, 7.81], [-0.0, 4.09, 7.8], [-8.28, 8.36, 8.68], [-5.91, 8.36, 8.68], [2.37, 4.26, 9.51], [0.0, 5.77, 9.51], [-0.0, 3.33, 10.34], [-7.09, 6.7, 10.34], [-7.09, 9.19, 11.15], [0.0, 0.84, 11.15], [1.18, 5.01, 11.99], [-5.91, 11.7, 11.99], [-7.09, 7.53, 12.82], [0.0, 2.51, 12.82], [0.0, 0.0, 13.66], [2.36, 3.34, 13.66], [2.36, 5.84, 14.46], [0.0, 4.2, 14.5], [1.17, 1.67, 15.33], [-5.94, 8.33, 15.3], [2.34, 4.16, 16.18], [0.01, 5.87, 16.16], [-0.01, 3.35, 16.97], [-7.12, 6.66, 16.95], [-7.14, 9.21, 18.04], [-0.01, 0.85, 18.08], [1.27, 5.08, 18.52], [-5.92, 11.72, 18.53], [-7.15, 7.27, 19.39], [0.11, 2.79, 19.46], [0.0, 6.64, 7.13], [-2.37, 3.38, 7.13], [-2.36, 5.94, 7.81], [-4.73, 4.09, 7.8], [1.18, 8.36, 8.68], [-1.18, 1.67, 8.68], [-2.36, 4.26, 9.51], [-4.73, 5.77, 9.51], [-0.0, 10.02, 10.34], [2.36, 6.7, 10.34], [-2.36, 2.5, 11.15], [0.0, 7.53, 11.15], [-3.55, 5.01, 11.99], [-1.18, 5.02, 11.99], [2.36, 7.53, 12.82], [0.0, 9.2, 12.82], [0.0, 6.69, 13.66], [-2.36, 3.34, 13.66], [-2.36, 5.84, 14.49], [-4.73, 4.2, 14.49], [1.18, 8.38, 15.29], [-1.16, 1.7, 15.3], [-2.37, 4.14, 16.19], [-4.74, 5.89, 16.19], [-4.74, 3.4, 16.93], [2.4, 6.73, 16.86], [-2.37, 2.53, 17.92], [-0.01, 7.62, 17.89], [-3.52, 4.97, 18.8], [-1.06, 5.07, 18.8], [2.06, 7.43, 19.28], [-0.18, 9.41, 19.35], [-1.78, 2.8, 31.29], [0.02, 2.96, 28.87], [-1.74, 2.8, 26.3], [-0.13, 3.0, 23.73], [-2.08, 2.82, 21.04], [-2.21, 5.84, 31.29], [-0.41, 6.0, 28.87], [-2.17, 5.84, 26.3], [-0.32, 5.98, 23.89], [-2.11, 5.7, 21.49], [0.37, 7.66, 31.29], [2.17, 7.82, 28.87], [0.41, 7.66, 26.3], [2.16, 7.77, 23.72], [0.12, 7.57, 21.21], [-5.22, 7.05, 31.29], [-3.42, 7.21, 28.87], [-5.18, 7.05, 26.3], [-3.4, 7.2, 23.81], [-4.98, 7.09, 21.02], [-2.64, 8.88, 31.29], [-0.84, 9.04, 28.87], [-2.6, 8.88, 26.3], [-0.85, 8.99, 23.85], [-2.59, 9.11, 21.16], [-4.79, 4.01, 31.29], [-2.99, 4.17, 28.87], [-4.75, 4.01, 26.3], [-2.97, 4.1, 23.86], [-4.74, 4.14, 21.46], [-8.23, 8.27, 31.29], [-6.43, 8.43, 28.87], [-8.19, 8.27, 26.3], [-6.27, 8.41, 23.85], [-8.11, 8.29, 21.65], [-5.65, 10.1, 31.29], [-3.85, 10.26, 28.87], [-5.61, 10.09, 26.3], [-3.8, 10.23, 23.81], [-5.86, 10.18, 21.1], [-3.07, 11.92, 31.29], [-6.0, 5.39, 28.87], [-3.03, 11.92, 26.3], [-6.02, 5.43, 23.83], [-3.03, 12.01, 21.28], [0.8, 4.62, 31.29], [2.6, 4.78, 28.87], [0.84, 4.62, 26.3], [2.61, 4.73, 23.77], [0.88, 4.78, 21.28], [3.38, 6.45, 31.29], [-9.01, 6.61, 28.87], [3.42, 6.45, 26.3], [-9.02, 6.53, 23.85], [3.73, 6.57, 21.05]], "largest_force_eV_per_A": 0.041}, "run_times": ["structure search with the learned potential PET-MAD and D3 (151 atoms): 402 s on 16 vCPUs (AMD EPYC).", "r²SCAN+rVV10 relaxation of a slab in our DFT code, 6 runs (96 to 151 atoms): 96 to 1,621 s each on 16 vCPUs (AMD EPYC, Intel Xeon).", "r²SCAN+rVV10 single point of a slab in our DFT code, 3 runs (151 atoms): 290 to 395 s each on 60 vCPUs (AMD EPYC).", "r²SCAN+rVV10 single point of a slab in our DFT code, 4 runs (55 to 96 atoms): 94 to 199 s each on 16 vCPUs (AMD EPYC).", "r²SCAN+rVV10 relaxation of a slab in our DFT code (55 atoms): 215 s on 16 vCPUs (AMD EPYC)."]}